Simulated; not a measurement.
{"formula": "Li2Ba2BiP", "space_group": "P-6m2", "property": "band gap", "method": {"name": "HSE06, without phonons or spin–orbit coupling, but for the values that name the coupling", "program": "dft", "known_error": "In our tests on 56 compounds of Tl, Pb or Bi, HSE06 without spin–orbit coupling missed the measured gap by 0.5 eV on average, and was usually too wide."}, "notes": ["The change that spin–orbit coupling makes to the gap is from HSE06 made self-consistent with it.", "The gap with the coupling is the one to compare with measurement.", "In our tests on 16 gaps under 4 eV, HSE06 with the coupling was 0.2 eV narrower than measured on average, and it can be 1 eV narrower in an ionic crystal.", "The remaining notes are on the crystal's structure and ground state.", "The ground state's two gaps alone don't show whether spin–orbit coupling has inverted the bands."], "values": {"band_gap_eV": 1.16, "gap_type": "indirect, but nearly direct", "valence_top_at": "Γ", "conduction_bottom_at": "M", "least_direct_gap_eV": 1.19, "least_direct_gap_at": "Γ", "band_gap_with_spin_orbit_eV": 0.65, "least_direct_gap_with_spin_orbit_eV": 0.67}, "structure": {"cell": {"a": 4.749, "c": 8.942}, "sites": [["Li", "1a", 0, 0, 0], ["Li", "1d", "1/3", "2/3", 0.5], ["Ba", "2i", "2/3", "1/3", 0.234], ["Bi", "1b", 0, 0, 0.5], ["P", "1c", "1/3", "2/3", 0]], "relaxed_in": "r²SCAN+rVV10", "starting_structure": "a calculated one from the Open Quantum Materials Database"}, "ground_state": {"method": "r²SCAN+rVV10", "program": "dft", "energy_above_hull_meV_per_atom": 38, "band_gap_eV": 0.94, "band_gap_with_spin_orbit_eV": 0.48, "magnetic_order": "none"}, "run_times": {"this_property": ["HSE06 single point with band energies (6 atoms, 108 k-points, bands at 2 k-points): 24 s on 16 vCPUs (Intel Xeon).", "HSE06+SOC single point (6 atoms, 108 k-points): 2.5 min on 16 vCPUs (Intel Xeon).", "Together these used 46 vCPU-minutes."]}}